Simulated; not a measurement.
{"step": "NH3* → NH2* + H*", "covered_by": "(Cp)*, 3 in the cell, or 1.8 a nm²", "abbreviations": {"Cp": "cyclopentadienyl, C5H5"}, "face": "Ru(10-15)", "about": "Part of a network of reactions for the thermal atomic layer deposition of Ru on itself. The slab was cut from the crystal at rev-vdW-DF2's lattice (a = 2.711, c = 4.276 Å), and is 7.2 Å thick, with its lowest 50% of atoms held. It has narrow (0001) terraces, between steps of both close-packed sorts. In rev-vdW-DF2's tests of this slab with Cl, CO and an adatom, a finer k-mesh than the energies' moved an energy of adsorption by up to 0.01 eV (0.6%), a wider cell (where the site was the same) by 0.01 eV (0.6%), and more held layers by 0.13 eV (7.0%), where the percentages are of those energies' mean size.", "method": "Plane-wave PAW DFT in our DFT code. rev-vdW-DF2 made the structures and vibrations, from starts that learned potentials proposed, and r²SCAN+rVV10, optB88-vdW and RPBE are single points on those structures. optB88-vdW is close kin to rev-vdW-DF2, so their agreement shows little. RPBE has no dispersion, so it binds large fragments too weakly, to the slab and to each other. A star marks what is adsorbed. Energies are electronic, with no zero-point energy unless they say so. PET-MAD ran with D3 dispersion. The slab is Ru100, with its lowest 50 atoms held, in a cell of 1.69 nm² by 22.5 Å, with a dipole correction. Its k-mesh is 2×2 shifted for structures and 2×2 shifted for energies, which are extrapolated from a Gaussian smearing of 0.2 eV. Each energy had a search for lower electronic states. rev-vdW-DF2's also tested for a magnet, and the other methods have spin only where it found one. In a bond or a structure the slab's atoms are marked (s) and the layer's (l), and z is from the slab's highest atom under the layer alone. Atoms count as bonded within 1.22 times the sum of their covalent radii plus 0.1 Å, and hollows of different stacking aren't told apart. Wavenumbers are with the slab held still, so by the reduced mass the stretch of a bond to one of its atoms is too low, by up to about half where that atom is much the lighter. The layer is held still too, so the stretch of a heavy atom's bond to one of its light atoms can be several times too low. The layer's copies are spectators, and whatever the equation names is added to them. Every structure has that same count, which stay whole on the slab but are arranged anew, and its energy is taken against the layer alone, as its own search arranged it, which needn't be the lowest way. What is added can squeeze the spectators into the rest of a small cell, which can cost more than on a wide face at this coverage. Only a metal atom that is added, bare or in a complex, may bond to spectators, and not if one of its ligands is their like. Any other bond to one counts as another species, and so as another step. Whether such a layer would form, or last at a process's temperature, isn't tested here. Each reactant and product is at its lowest found, in a cell of its own with the whole layer.", "the_layer_alone_in_rev-vdW-DF2": {"copies_by_their_bonds": {"C to 1 Ru (×4); C to 2 Ru": 2, "C to 1 Ru (×5)": 1}}, "search": "The learned potential PET-MAD began 18 scans and 40 guesses with the bonds half made, tried tops in 112 further arrangements of the spectators, and refined the lowest. DFT tried 3 of its lowest paths, and a lower one may exist. Moves between sites, of the spectators too, are taken to be faster than the step.", "known_errors": ["Against 15 barriers of small molecules on Ru, Rh, Ir and NiAl, derived from measurements (three are those of functionals that match molecular beams, one of them RPBE), the mean absolute error was 0.41 eV (46% of the mean size) in rev-vdW-DF2, 0.50 (55%) in r²SCAN+rVV10, 0.35 (39%) in optB88-vdW and 0.16 (18%) in RPBE. On average rev-vdW-DF2 put the 7 from the gas 0.56 eV (77%) too low, the 5 splittings on the surface 0.29 eV (31%) too low and the 3 recombinations 0.28 eV (22%) too high. In rev-vdW-DF2, 29 differences between them of over 0.2 eV (0.87 on average) were 58% off, and 86% had the right sign. So rev-vdW-DF2 missed our pass mark (0.2 eV and 25%, with differences under 50% off and 85% right in sign). RPBE met it. Trends between faces are barely tested. No measured case had a halogen, a precursor or a large ligand, or was on Mo or a silicide.", "That check is of clean faces. Among spectators only two values were checked, water's binding among O on Ru and CO's barrier to burning among O on Rh (with 0.44 of a layer, against the measured 0.5), and the mean absolute error was 0.18 eV (20% of the mean size) in rev-vdW-DF2, 0.33 (37%) in r²SCAN+rVV10, 0.18 (21%) in optB88-vdW and 0.27 (30%) in RPBE. These are too few for a pass.", "A lower arrangement may exist. A fragment that is no step's reactant has seldom had such a start.", "Of 161 random states and tops on covered faces, a search twice as long from another seed found one lower by over 0.1 eV for 29 (18%), by 1.12 eV at most, and only a higher one for 25. It found one for 1 of the 2 that had none.", "In 14 random cases with no spin in the narrower cells, VASP's r²SCAN+rVV10 gave the saddles' heights over their two ends within 0.008 eV of this program's on average (1.0% of their mean size), and 0.04 eV at worst."], "outcome": "The top is a saddle that was converged on DFT's forces, with a negative curvature along its mode. DFT relaxations from its two sides gave the structures before and after it. Those could stop at 0.05 eV/Å, so either may be a shelf and no true minimum.", "top_above_the_reactants_eV": {"covered": {"rev-vdW-DF2": 0.84, "r²SCAN+rVV10": 0.86, "optB88-vdW": 0.93, "RPBE": 1.01, "range": "0.17 eV, 19% of their mean size (0.09 eV without RPBE)"}, "clean": {"rev-vdW-DF2": 0.84, "r²SCAN+rVV10": 0.86, "optB88-vdW": 0.89, "RPBE": 0.94}}, "top_above_the_free_molecule_eV": {"covered": {"rev-vdW-DF2": -0.21, "r²SCAN+rVV10": -0.29, "optB88-vdW": -0.13, "RPBE": 0.6, "range": "0.89 eV, 289% of their mean size (0.16 eV without RPBE)", "signs": "differ, but only by RPBE's"}, "clean": {"rev-vdW-DF2": -0.5, "r²SCAN+rVV10": -0.62, "optB88-vdW": -0.45, "RPBE": 0.09}}, "top_above_the_products_eV": {"covered": {"rev-vdW-DF2": 1.54, "r²SCAN+rVV10": 1.66, "optB88-vdW": 1.57, "RPBE": 1.71, "range": "0.17 eV, 10% of their mean size (0.12 eV without RPBE)"}, "clean": {"rev-vdW-DF2": 1.42, "r²SCAN+rVV10": 1.5, "optB88-vdW": 1.45, "RPBE": 1.45}}, "reaction_energy_eV": {"covered": {"rev-vdW-DF2": -0.7, "r²SCAN+rVV10": -0.8, "optB88-vdW": -0.64, "RPBE": -0.7, "range": "0.16 eV, 23% of their mean size (0.16 eV without RPBE)", "signs": "agree"}, "clean": {"rev-vdW-DF2": -0.58, "r²SCAN+rVV10": -0.64, "optB88-vdW": -0.56, "RPBE": -0.51}}, "rise_of_the_top_from_the_clean_face_eV": {"rev-vdW-DF2": 0.3, "r²SCAN+rVV10": 0.32, "optB88-vdW": 0.32, "RPBE": 0.51, "range": "0.21 eV, 58% of their mean size (0.02 eV without RPBE)", "signs": "agree"}, "rates": {"about": "By transition-state theory, at kT/h over the highest in free energy of the top and the two sides, with no tunnelling, diffusion or count of equivalent paths. Where two fragments meet, a constant is per site, and is to be multiplied by both coverages. The adsorbate's atoms vibrate harmonically on a rigid slab, with imaginary modes and those under 50 cm⁻¹ raised to that, which understates the entropy of what is loosely bound. They leave out the layer's own vibrations and the entropy of its arrangements.", "°C": [200, 300, 400], "forward": {"rev-vdW-DF2_zero_point_change_to_the_top_eV": -0.22, "rev-vdW-DF2_prefactor_over_the_top_at_300_°C_per_s": "3.0e+12", "log10_rate_constant_per_s": {"rev-vdW-DF2": [5.8, 7.0, 7.9], "r²SCAN+rVV10": [5.6, 6.8, 7.7], "optB88-vdW": [4.8, 6.2, 7.2], "RPBE": [4.0, 5.6, 6.6], "range": [1.8, 1.4, 1.3], "range_without_RPBE": [1.0, 0.8, 0.7]}}, "backward": {"rev-vdW-DF2_zero_point_change_to_the_top_eV": -0.06, "rev-vdW-DF2_prefactor_over_the_top_at_300_°C_per_s": "1.7e+13", "log10_rate_constant_per_s": {"rev-vdW-DF2": [-2.6, 0.2, 2.2], "r²SCAN+rVV10": [-3.9, -0.8, 1.3], "optB88-vdW": [-2.9, 0.0, 2.0], "RPBE": [-4.4, -1.2, 1.0], "range": [1.8, 1.4, 1.2], "range_without_RPBE": [1.3, 1.0, 0.9]}}, "from_the_gas": {"about": "Of an ideal gas that is trapped at every collision, and then either leaves or takes this step, on 15 sites a nm². It assumes a free way to where the path begins, which may be a ready hole in the layer, so the real chance may be orders of magnitude lower.", "collisions_per_site_and_s_at_10_Pa": [20000.0, 18000.0, 16000.0], "log10_chance_per_collision_if_the_way_in_is_free": {"rev-vdW-DF2": [-0.1, -0.3, -0.5], "r²SCAN+rVV10": [0.0, -0.1, -0.2], "optB88-vdW": [-0.6, -0.8, -1.0], "RPBE": [-8.1, -7.1, -6.4], "range": [8.1, 7.0, 6.2], "range_without_RPBE": [0.6, 0.7, 0.8]}}}, "in_rev-vdW-DF2": {"apart": {"NH3*": "N to 1 Ru", "H*": "H to 3 Ru", "NH2*": "N to 2 Ru"}, "along_the_path": {"before": {"eV_against_the_top_on_the_structures_mesh": -0.84, "parting_N1–H3_Å": 1.03, "bonded": "N to 1 Ru"}, "top": {"eV_against_the_top_on_the_structures_mesh": 0.0, "parting_N1–H3_Å": 1.44, "bonded": "N to 2 Ru; H to 1 Ru"}, "after": {"eV_against_the_top_on_the_structures_mesh": -1.04, "parting_N1–H3_Å": 3.02, "bonded": "N to 2 Ru; H to 3 Ru"}}, "at_the_top": {"bonds_to_the_slab_Å": {"N1–Ru(s)": [2.12, 2.45], "H3–Ru(s)": [1.9]}, "own_bonds_Å": {"N1–H2": 1.03, "N1–H4": 1.03}, "bader_charge_e": -0.23, "bader_charges_e": {"N1": -1.01, "H2": 0.35, "H3": 0.07, "H4": 0.36}, "work_function_eV": {"the_layer_alone": 3.99, "with_it": 3.92}, "wavenumbers_cm-1": "1234i 144 187 268 410 582 756 948 1208 1435 3299 3412", "to_the_nearest_spectators_Å": ["H4–H(l) 2.29", "H2–H(l) 2.36", "H2–H(l) 2.56"], "structure_Å": "N1 0.00 0.00 0.90; H2 -0.53 0.70 1.44; H3 -1.13 -0.56 0.22; H4 0.20 -0.81 1.50; Ru(s) -0.38 -0.29 -1.50; Ru(s) 1.65 0.81 -0.15; H(l) 2.30 -0.67 2.42; H(l) -2.68 1.67 1.61; H(l) -0.57 2.99 2.57"}}, "notes": ["Some of the clean face's values are from a cell of another width."], "doubts": ["The barrier to getting through the layer from the gas has no estimate here, and may be what limits this step."], "run_times": ["a search for a fragment's layers with the learned potential PET-MAD (200 atoms): 5,025 s on 16 vCPUs (AMD EPYC).", "anneals by molecular dynamics, and relaxations with a learned potential, and not DFT (130 atoms): 131 s on one shared H100.", "relaxations with a learned potential, and not DFT (130 atoms): 1 s on one shared H100.", "rev-vdW-DF2 relaxation of a slab in our DFT code, 4 runs (130 atoms): 871 to 1,435 s each on 16 vCPUs (AMD EPYC).", "rev-vdW-DF2 single point on a slab in our DFT code, with a search for lower electronic states, 4 runs (130 to 134 atoms): 76 to 1,472 s each on 16 vCPUs (AMD EPYC, Intel Xeon).", "a search for a fragment's poses with the learned potential PET-MAD (104 atoms): 125 s on 16 vCPUs (Intel Xeon).", "a search for a step's saddles with the learned potential PET-MAD, 2 runs (104 to 134 atoms): 1,583 to 1,588 s each on 16 vCPUs (AMD EPYC, Intel Xeon).", "a search for a fragment's poses among spectators with the learned potential PET-MAD (134 atoms): 554 s on 16 vCPUs (AMD EPYC).", "rev-vdW-DF2 search for a saddle and its ends in our DFT code, with the learned potential PET-MAD choosing the steps (134 atoms): 2,746 s on 16 vCPUs (Intel Xeon).", "r²SCAN+rVV10 single point on a slab in our DFT code, with a search for lower electronic states, 2 runs (130 to 134 atoms): 263 to 1,019 s each on 16 vCPUs (AMD EPYC, Intel Xeon).", "optB88-vdW single point on a slab in our DFT code, with a search for lower electronic states, 2 runs (130 to 134 atoms): 98 to 142 s each on 16 vCPUs (AMD EPYC, Intel Xeon).", "RPBE single point on a slab in our DFT code, with a search for lower electronic states, 2 runs (130 to 134 atoms): 100 to 222 s each on 16 vCPUs (Intel Xeon).", "rev-vdW-DF2 force constants of an adsorbate by finite differences in our DFT code (134 atoms): 945 s on 16 vCPUs (Intel Xeon)."]}